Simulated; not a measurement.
{"formula": "CrRh6Ga", "space_group": "P4/mmm", "property": "magnetic ground state among collinear orders", "method": {"name": "r²SCAN", "program": "dft", "known_error": "On metals of V to Ni other than oxides and halides in our tests, it told rightly whether a magnet has a net moment or is an antiferromagnet in 82 of 96, made strong magnets' net moments 14% too large on average, and gave moments to 13 of 22 that have no magnetic order. Its competing phases and elements may have used any of our builds. Put on one zero, their energies agreed within 0.13 meV per atom in nine of ten, but about one magnetic run in fifty ended in another state."}, "notes": ["The moments are spins alone, and a site's is that within a sphere whose radius is about 0.4 of its atom's shortest bond.", "A label such as Rh1 counts that element's sites, in the structure's order.", "r²SCAN puts the magnetic metals Cr, Fe and Co too low in energy beside many of their compounds, so one that has been made can seem unstable, most of all where that element is among its competing phases.", "Plain r²SCAN's moments in the antiferromagnetic metals that we tested were about right where the measured ones are large, but 1 to 2 μB too high where those are about 2 μB or less. Plain r²SCAN also gives moments, small or large, to many metals that have no magnetic order."], "caution": "Some of these results are doubtful; see the notes after them.", "values": {"magnetic_order": "antiferromagnetic", "kind_of_order_is_decided_in_this_method": true, "net_moment_μB_per_formula_unit": 0.0, "site_moments_μB": {"Cr": [2.29, -2.29], "Rh1": [0.24, -0.24], "Rh3": [0.18, -0.18]}, "list_of_orders": [{"order": "the ground state's order (spins opposed in none of the Cr–Cr pairs at 3.79 Å and all at 7.58 Å)", "energy_meV_per_magnetic_atom": -6.4}, {"order": "spins opposed in none of the Cr–Cr pairs at 3.79 Å and half at 7.58 Å", "energy_meV_per_magnetic_atom": -2.1}, {"order": "parallel spins", "energy_meV_per_magnetic_atom": 0}, {"order": "spins opposed in all of the Cr–Cr pairs at 3.79 Å and all at 7.58 Å", "energy_meV_per_magnetic_atom": 10.1}]}, "structure": {"cell": {"a": 3.789, "c": 7.581}, "sites": [["Cr", "1a", 0, 0, 0], ["Rh", "1c", 0.5, 0.5, 0], ["Rh", "1d", 0.5, 0.5, 0.5], ["Rh", "4i", 0, 0.5, 0.2444], ["Ga", "1b", 0, 0, 0.5]], "relaxed_in": "r²SCAN", "starting_structure": "a calculated one from the Alexandria database"}, "ground_state": {"method": "r²SCAN", "program": "dft", "energy_above_hull_meV_per_atom": 24}, "notes_on_the_results": {"notes": ["By their coarse meshes of k-points, the list's energies can be several meV off.", "Spins are parallel out to 5.36 Å, and opposed in 1/3 of the Cr–Cr pairs at 7.58 Å and in half at 8.47 Å. The spins form alternating (001) layers, 7.6 Å apart.", "This is the lowest state found from nine collinear starts. The list's distances and energies, per Cr, are from rougher runs with fewer k-points, on the structure relaxed from parallel spins. With the full k-points, and relaxed only where that promised a gain, this state lies 12.2 meV per Cr below parallel spins. Relaxing this order promised next to no gain, so its structure is the one to which the parallel start relaxed. The list leaves out further states, from +14.7 up."]}}